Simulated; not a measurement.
{"formula": "Li2PuCl6", "space_group": "P4_2/mnm", "property": "relaxed structure and formation energy", "method": {"name": "r²SCAN+U (U = 1 eV on Pu)", "program": "dft", "known_error": "On 18 oxides and halides of Np and Pu in our tests, each left out of the fit of its elements' energies, it missed measured formation enthalpies by 0.04 eV per atom on average, but, partly against estimated enthalpies, it put some halides 0.05 to 0.27 too low."}, "notes": ["A learned potential took the relaxation's first steps, and DFT finished it. No distortion of lower symmetry was looked for, except any that an order of spins or orbitals brings, so the crystal may be unstable against one.", "The values with spin–orbit coupling rest on a further run, with no atom moved and the spins started along c. All the others leave it out.", "The hull is built from a list of measured and predicted phases of these elements, in the same method. Most of those were relaxed by a learned potential and then loosely by DFT, which in a few left the potential's cell as it was.", "The energies of the metals with a U, and of O₂, F₂ and Cl₂, each have a shift that is fitted to measured formation enthalpies.", "The density takes Pu's mass number as 244.", "A label such as Cl1 counts that element's sites, in the structure's order.", "The formation energy is relative to bcc Li, Pu's fitted energy and Cl₂'s fitted energy.", "The moments on plutonium are the spins alone, without the orbital moment, which opposes the spin and is usually as large or larger. The real moments on plutonium, and their order, may be quite different, or they may vanish.", "Plutonium has no stable isotope, so this crystal is radioactive.", "The formation energy isn't corrected for spin–orbit coupling.", "In our tests on NpO₂ and PuO₂, the gap in r²SCAN+U was 0.9 to 1.4 eV too narrow (against the measured gaps in McCleskey et al., J. Appl. Phys. 113, 013515, 2013).", "r²SCAN+U can choose the wrong magnetic order, or give one to a crystal that really has none."], "caution": "Some of these results are doubtful; see the notes after them.", "values": {"formation_energy_eV_per_atom": -2.042, "energy_above_hull_meV_per_atom": 0, "band_gap_eV": 1.48, "gap_is_direct": false, "least_direct_gap_eV": 1.51, "density_g_per_cm3": 3.59, "volume_Å3_per_atom": 24.2, "magnetic_order": "ferromagnetic", "kind_of_order_is_decided_in_this_method": false, "net_moment_μB_per_formula_unit": 4.0, "band_gap_with_spin_orbit_eV": 1.55, "dimensions_of_bonding": 3, "is_polar": false, "nearest_neighbours_Å": {"Li–Cl": 2.56, "Pu–Cl": 2.61}, "neighbours": {"Li": "6 Cl (2 at 2.56, 2 at 2.58 and 2 at 2.63 Å) [LiCl₆ octahedron, angles 84 to 96°]", "Pu": "6 Cl (4 at 2.61 and 2 at 2.62 Å) [PuCl₆ octahedron, angles 82 to 98°]", "Cl1": "2 Li at 2.58 Å and 1 Pu at 2.62 Å", "Cl2": "2 Li at 2.56 and 2.63 Å and 1 Pu at 2.61 Å"}, "shortest_distances_of_other_pairs_Å": {"Li–Li": 3.84, "Li–Pu": 3.85}, "lowest_mixture_of_other_formulas": [{"formula": "PuCl4", "space_group": "I4_1/a", "share_of_atoms": 0.556, "formation_energy_eV_per_atom": -2.027, "structure_is_by_analogy": true}, {"formula": "LiCl", "space_group": "Fm-3m", "share_of_atoms": 0.444, "formation_energy_eV_per_atom": -2.059, "structure_is_from": "the Materials Project"}], "energy_above_that_mixture_meV_per_atom": -1}, "structure": {"cell": {"a": 6.143, "c": 11.543}, "sites": [["Li", "4e", 0, 0, 0.3338], ["Pu", "2a", 0, 0, 0], ["Cl", "4f", 0.302, 0.302, 0], ["Cl", "8j", 0.3023, 0.3023, 0.3302]], "relaxed_in": "r²SCAN+U (U = 1 eV on Pu)", "before_relaxation": {"source": "a calculated one from the Alexandria database", "space_group": "P4_2/mnm", "cell": {"a": 6.221, "c": 11.528}, "sites": [["Li", "4e", 0, 0, 0.3337], ["Pu", "2a", 0, 0, 0], ["Cl", "4f", 0.2987, 0.2987, 0], ["Cl", "8j", 0.3021, 0.3021, 0.3324]]}}, "notes_on_the_results": {"notes": ["The lowest orders that were compared lie within 1 meV per magnetic atom of each other, so in this method the crystal would order only below about 10 K, if at all, unless other pairs of spins couple more strongly.", "Through its 6 Cl, Li shares edges with 1 Li and 1 Pu, and corners with 4 Li (Li–Cl–Li 133°) and 4 Pu. Through its 6 Cl, Pu shares edges with 2 Li, and corners with 8 Li.", "Another structure of this formula, one built by analogy with a form of Li₂UCl₆, in space group P-31m, lies 4 meV per atom above the crystal, which counts as a tie, and its volume is about 4% smaller.", "The relaxed crystal is itself among the listed phases, one from Alexandria.", "The magnetic order is undecided, since the lowest states are too close to rank with confidence.", "An order of the f orbitals strains the crystal by up to 0.8% and shifts atoms by up to 0.05 Å, which is averaged out in the structure that is given.", "Occupations of the f shells' natural orbitals, out of 1 for each spin, with U = 1 eV on Pu: Pu, majority 0.99 × 4, 0.20, 0.18, 0.07 and minority 0.12, 0.11, 0.09, 0.04, 0.03 × 2, 0.00. These 5f orbitals are found without spin–orbit coupling, which would mix them, so the real states are combinations of them.", "The electrons with a U may settle in several states, and this is the lowest that a search found in this cell. The orbitals with a U have less symmetry than the starting structure, and the atoms were free to follow.", "The band gap is indirect, from Γ to R. Both edges of the gap belong to the majority spin. The least direct gap within one spin lies at Γ."]}, "run_times": {"relaxation_and_ground_state": ["The learned potential PET-OMat, first guess at the structure, which DFT may not use (18 atoms): 12 s on 4 vCPUs (AMD EPYC).", "r²SCAN+U single point, 10 runs (18 atoms, spin-polarised): from 40 s (12 k-points, light settings) to 1.8 min (24 k-points) on 4 vCPUs (Intel Xeon), summing to 14 min.", "r²SCAN+U single point, 7 runs (spin-polarised, light settings): from 26 s (18 atoms, 24 k-points) to 78 s (36 atoms, 12 k-points) on 16 vCPUs (Intel Xeon), summing to 6.4 min.", "r²SCAN+U search for the lowest filling of the orbitals, 3 runs (18 atoms, 8 k-points, spin-polarised, light settings): 48 s to 3.7 min each on 4 vCPUs (Intel Xeon), summing to 5.3 min.", "r²SCAN+U relaxation, 6 runs (spin-polarised): from 93 s (18 atoms, 96 k-points, 2 steps) to 5.2 min (36 atoms, 48 k-points, 2 steps) on 16 vCPUs (Intel Xeon), summing to 16 min.", "r²SCAN+U single point with band energies, 3 runs (18 atoms, spin-polarised): from 34 s (18 k-points, bands at 15 k-points) to 90 s (96 k-points, bands at 72 k-points) on 16 vCPUs (Intel Xeon), summing to 3.3 min.", "r²SCAN+U+SOC single point with band energies (18 atoms, 18 k-points, bands at 15 k-points): 2.5 min on 16 vCPUs (Intel Xeon).", "Together these used 8.7 vCPU-hours."]}}